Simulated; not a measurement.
{"series": "Responses to fields and strains: AlN with n Ca on cation sites and n Zr on cation sites, in a cell of 48 formula units, as a film at +2% strain", "what_changes": "the number n", "about": "These values are gathered from the members' own records, and the series may have further members that aren't given here. A pair of members is compared in the methods that have both. The methods disagree on it if two put it in opposite orders, each by more than any stated margin, and it's otherwise too close to tell if one is within that margin. Signs are counted likewise. A percentage is null where the mean size is within the margin. Agreement between methods doesn't show that they're right.", "quantities": [{"quantity": "the wurtzite phase's static permittivity along c", "methods_and_checks": ["DFT, for one domain at 0 K, from structures that the learned potential PET-MAD proposed. Each functional has its own relaxations. Against measurements, the static permittivity of stress-free cells in r²SCAN+rVV10 had errors of −35 to +15% (9 values) in AlN and its alloys."], "members": [{"member": "n = 0 (Al48N48)", "r²SCAN+rVV10": 9.54, "r²SCAN": 9.54, "PBEsol": 10.27, "LDA": 9.99}, {"member": "n = 4 (Al40Ca4Zr4N48)", "r²SCAN+rVV10": 11.97, "r²SCAN": 11.98, "PBEsol": 12.97, "LDA": 12.69}, {"member": "n = 8 (Al32Ca8Zr8N48)", "r²SCAN+rVV10": 13.97, "r²SCAN": 14.16, "PBEsol": 15.04, "LDA": 14.72}], "agreement": {"margin": 0.05, "all methods": {"on_each_member's_sign": {"agree": 3, "disagree": 0}, "on_each_pair's_order": {"agree": 3, "disagree": 0}}, "r²SCAN against r²SCAN+rVV10": {"on_each_member's_sign": {"agree": 3, "disagree": 0}, "on_each_pair's_order": {"agree": 3, "disagree": 0}, "mean_difference": 0.0667, "mean_absolute_difference_as_percent_of_the_mean_size": 0.6, "mean_absolute_difference_in_changes_between_members_as_percent_of_their_mean_size": 4.3}, "PBEsol against r²SCAN+rVV10": {"on_each_member's_sign": {"agree": 3, "disagree": 0}, "on_each_pair's_order": {"agree": 3, "disagree": 0}, "mean_difference": 0.933, "mean_absolute_difference_as_percent_of_the_mean_size": 7.9, "mean_absolute_difference_in_changes_between_members_as_percent_of_their_mean_size": 7.7}, "LDA against r²SCAN+rVV10": {"on_each_member's_sign": {"agree": 3, "disagree": 0}, "on_each_pair's_order": {"agree": 3, "disagree": 0}, "mean_difference": 0.64, "mean_absolute_difference_as_percent_of_the_mean_size": 5.4, "mean_absolute_difference_in_changes_between_members_as_percent_of_their_mean_size": 6.8}}}, {"quantity": "the wurtzite phase's e33, in C/m²", "methods_and_checks": ["DFT, for one domain at 0 K, from structures that the learned potential PET-MAD proposed. Each functional has its own relaxations. Against measurements, the constants e of stress-free cells in r²SCAN+rVV10 had errors of −13 to +24% (14 values) in AlN and its alloys."], "members": [{"member": "n = 0 (Al48N48)", "r²SCAN+rVV10": 1.9, "r²SCAN": 1.85, "PBEsol": 2.0, "LDA": 2.07}, {"member": "n = 4 (Al40Ca4Zr4N48)", "r²SCAN+rVV10": 2.23, "r²SCAN": 2.16, "PBEsol": 2.4, "LDA": 2.5}, {"member": "n = 8 (Al32Ca8Zr8N48)", "r²SCAN+rVV10": 2.26, "r²SCAN": 2.14, "PBEsol": 2.46, "LDA": 2.64}], "agreement": {"margin": 0.015, "all methods": {"on_each_member's_sign": {"agree": 3, "disagree": 0}, "on_each_pair's_order": {"agree": 2, "disagree": 1}}, "r²SCAN against r²SCAN+rVV10": {"on_each_member's_sign": {"agree": 3, "disagree": 0}, "on_each_pair's_order": {"agree": 2, "disagree": 1}, "mean_difference": -0.08, "mean_absolute_difference_as_percent_of_the_mean_size": 3.8, "mean_absolute_difference_in_changes_between_members_as_percent_of_their_mean_size": 19.4}, "PBEsol against r²SCAN+rVV10": {"on_each_member's_sign": {"agree": 3, "disagree": 0}, "on_each_pair's_order": {"agree": 3, "disagree": 0}, "mean_difference": 0.157, "mean_absolute_difference_as_percent_of_the_mean_size": 7.4, "mean_absolute_difference_in_changes_between_members_as_percent_of_their_mean_size": 27.8}, "LDA against r²SCAN+rVV10": {"on_each_member's_sign": {"agree": 3, "disagree": 0}, "on_each_pair's_order": {"agree": 3, "disagree": 0}, "mean_difference": 0.273, "mean_absolute_difference_as_percent_of_the_mean_size": 12.8, "mean_absolute_difference_in_changes_between_members_as_percent_of_their_mean_size": 58.3}}}, {"quantity": "the wurtzite phase's d33 with its plane clamped, in pm/V", "methods_and_checks": ["DFT, for one domain at 0 K, from structures that the learned potential PET-MAD proposed. Each functional has its own relaxations. Against measurements, the constants d of stress-free cells in r²SCAN+rVV10 had errors of −22 to +28% (9 values) in AlN and its alloys."], "members": [{"member": "n = 0 (Al48N48)", "r²SCAN+rVV10": 5.85, "r²SCAN": 5.7, "PBEsol": 6.8, "LDA": 6.71}, {"member": "n = 4 (Al40Ca4Zr4N48)", "r²SCAN+rVV10": 9.16, "r²SCAN": 8.84, "PBEsol": 11.05, "LDA": 11.11}, {"member": "n = 8 (Al32Ca8Zr8N48)", "r²SCAN+rVV10": 12.12, "r²SCAN": 11.38, "PBEsol": 14.89, "LDA": 15.57}], "agreement": {"margin": 0.05, "all methods": {"on_each_member's_sign": {"agree": 3, "disagree": 0}, "on_each_pair's_order": {"agree": 3, "disagree": 0}}, "r²SCAN against r²SCAN+rVV10": {"on_each_member's_sign": {"agree": 3, "disagree": 0}, "on_each_pair's_order": {"agree": 3, "disagree": 0}, "mean_difference": -0.403, "mean_absolute_difference_as_percent_of_the_mean_size": 4.5, "mean_absolute_difference_in_changes_between_members_as_percent_of_their_mean_size": 9.4}, "PBEsol against r²SCAN+rVV10": {"on_each_member's_sign": {"agree": 3, "disagree": 0}, "on_each_pair's_order": {"agree": 3, "disagree": 0}, "mean_difference": 1.87, "mean_absolute_difference_as_percent_of_the_mean_size": 20.7, "mean_absolute_difference_in_changes_between_members_as_percent_of_their_mean_size": 29.0}, "LDA against r²SCAN+rVV10": {"on_each_member's_sign": {"agree": 3, "disagree": 0}, "on_each_pair's_order": {"agree": 3, "disagree": 0}, "mean_difference": 2.09, "mean_absolute_difference_as_percent_of_the_mean_size": 23.1, "mean_absolute_difference_in_changes_between_members_as_percent_of_their_mean_size": 41.3}}}, {"quantity": "the wurtzite phase's thickness coupling kt², in %", "methods_and_checks": ["DFT, for one domain at 0 K, from structures that the learned potential PET-MAD proposed. Each functional has its own relaxations. Against measurements, the coupling of stress-free cells in r²SCAN+rVV10 had errors of −4 to +94% (7 values) in AlN and its alloys."], "members": [{"member": "n = 0 (Al48N48)", "r²SCAN+rVV10": 11.6, "r²SCAN": 11.1, "PBEsol": 13.0, "LDA": 13.6}, {"member": "n = 4 (Al40Ca4Zr4N48)", "r²SCAN+rVV10": 16.1, "r²SCAN": 15.3, "PBEsol": 18.7, "LDA": 19.8}, {"member": "n = 8 (Al32Ca8Zr8N48)", "r²SCAN+rVV10": 18.2, "r²SCAN": 16.2, "PBEsol": 21.6, "LDA": 24.0}], "agreement": {"margin": 0.15, "all methods": {"on_each_member's_sign": {"agree": 3, "disagree": 0}, "on_each_pair's_order": {"agree": 3, "disagree": 0}}, "r²SCAN against r²SCAN+rVV10": {"on_each_member's_sign": {"agree": 3, "disagree": 0}, "on_each_pair's_order": {"agree": 3, "disagree": 0}, "mean_difference": -1.1, "mean_absolute_difference_as_percent_of_the_mean_size": 7.2, "mean_absolute_difference_in_changes_between_members_as_percent_of_their_mean_size": 22.7}, "PBEsol against r²SCAN+rVV10": {"on_each_member's_sign": {"agree": 3, "disagree": 0}, "on_each_pair's_order": {"agree": 3, "disagree": 0}, "mean_difference": 2.47, "mean_absolute_difference_as_percent_of_the_mean_size": 16.1, "mean_absolute_difference_in_changes_between_members_as_percent_of_their_mean_size": 30.3}, "LDA against r²SCAN+rVV10": {"on_each_member's_sign": {"agree": 3, "disagree": 0}, "on_each_pair's_order": {"agree": 3, "disagree": 0}, "mean_difference": 3.83, "mean_absolute_difference_as_percent_of_the_mean_size": 25.1, "mean_absolute_difference_in_changes_between_members_as_percent_of_their_mean_size": 57.6}}}, {"quantity": "the wurtzite phase's C33, in GPa", "methods_and_checks": ["DFT, for one domain at 0 K, from structures that the learned potential PET-MAD proposed. Each functional has its own relaxations. Against measurements, the stiffness of stress-free cells in r²SCAN+rVV10 had errors of −16 to +14% (19 values) in AlN and its alloys."], "members": [{"member": "n = 0 (Al48N48)", "r²SCAN+rVV10": 324.0, "r²SCAN": 325.0, "PBEsol": 295.0, "LDA": 308.0}, {"member": "n = 4 (Al40Ca4Zr4N48)", "r²SCAN+rVV10": 243.0, "r²SCAN": 244.0, "PBEsol": 217.0, "LDA": 225.0}, {"member": "n = 8 (Al32Ca8Zr8N48)", "r²SCAN+rVV10": 187.0, "r²SCAN": 188.0, "PBEsol": 165.0, "LDA": 170.0}], "agreement": {"margin": 1.5, "all methods": {"on_each_member's_sign": {"agree": 3, "disagree": 0}, "on_each_pair's_order": {"agree": 3, "disagree": 0}}, "r²SCAN against r²SCAN+rVV10": {"on_each_member's_sign": {"agree": 3, "disagree": 0}, "on_each_pair's_order": {"agree": 3, "disagree": 0}, "mean_difference": 1.0, "mean_absolute_difference_as_percent_of_the_mean_size": 0.4, "mean_absolute_difference_in_changes_between_members_as_percent_of_their_mean_size": 0.0}, "PBEsol against r²SCAN+rVV10": {"on_each_member's_sign": {"agree": 3, "disagree": 0}, "on_each_pair's_order": {"agree": 3, "disagree": 0}, "mean_difference": -25.7, "mean_absolute_difference_as_percent_of_the_mean_size": 10.2, "mean_absolute_difference_in_changes_between_members_as_percent_of_their_mean_size": 5.1}, "LDA against r²SCAN+rVV10": {"on_each_member's_sign": {"agree": 3, "disagree": 0}, "on_each_pair's_order": {"agree": 3, "disagree": 0}, "mean_difference": -17.0, "mean_absolute_difference_as_percent_of_the_mean_size": 6.8, "mean_absolute_difference_in_changes_between_members_as_percent_of_their_mean_size": 1.5}}}]}